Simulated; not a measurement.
{"formula": "BaZnP2O7", "space_group": "P-1", "property": "the electronic and static permittivities, Born charges and optical vibrations at Γ", "method": {"name": "the dielectric response, starting from the crystal as relaxed in PBEsol", "program": "our DFT code", "run_in": "PBEsol", "as_run": ["Our DFT code calculated the response to a field and the vibrations at Γ by perturbation theory in PBEsol, for the relaxed crystal."], "by_quantity": ["birefringence: PBEsol, of the electrons alone, at long wavelengths; in size", "refractive index: PBEsol, of the electrons alone, at long wavelengths"], "in_general": "Perturbation theory gives the electronic permittivity and, except in most magnets, the Born charges. Where it can't take the ground state's functional, another stands in. Harmonic vibrations give the ions' part. Against measurements, r²SCAN's electronic permittivity was typically 5% off (HSE06's 2%), at worst 31% high or 66% low, and the top frequency 3%. Across 120 crystals, r²SCAN's static permittivity was typically 4% off below 20, and 21% above. Our DFT code gives the electrons' response and force constants. A repeat uses VASP. Our own scripts take slopes where runs give only forces or Berry phases, impose symmetry and sum rules, find the modes, and apply Gonze and Lee's formulas."}, "notes": ["Our DFT code calculated the response to a field and the vibrations at Γ by perturbation theory in PBEsol, for the relaxed crystal."], "structure": {"cell": {"a": 5.295, "b": 7.383, "c": 7.553, "alpha": 102.54, "beta": 92.96, "gamma": 94.24}, "sites": [["Ba", "2i", 0.1967, 0.2781, 0.4335], ["Zn", "2i", 0.1985, 0.1126, 0.8956], ["P", "2i", 0.3019, 0.768, 0.2863], ["P", "2i", 0.2939, 0.6895, 0.8976], ["O", "2i", 0.0728, 0.8868, 0.2989], ["O", "2i", 0.1099, 0.8467, 0.9057], ["O", "2i", 0.2069, 0.5237, 0.749], ["O", "2i", 0.2713, 0.6262, 0.0887], ["O", "2i", 0.2997, 0.6503, 0.4279], ["O", "2i", 0.4295, 0.2321, 0.1071], ["O", "2i", 0.4465, 0.1116, 0.7015]], "relaxed_in": "PBEsol", "starting_structure": "a measured one from the Crystallography Open Database"}, "values": {"electronic_permittivity": 3.05, "static_permittivity": 9.4, "refractive_index": 1.747, "birefringence": 0.059, "lowest_optical_vibration_at_Γ_in_cm⁻¹": 56, "highest_vibration_at_Γ_without_the_longitudinal_shift_in_cm⁻¹": 1190, "highest_vibration_at_Γ_with_the_longitudinal_shift_in_cm⁻¹": 1228}, "notes_on_the_results": {"notes": ["Electronic permittivity ε∞, with the ions held: principal values of 2.93, 3.08 and 3.14, with a mean of 3.05. Well below the gap and above the vibrations, the mean gives a refractive index of 1.747, and the birefringence is 0.059.", "Born charges in e, as means over directions, with their range over an element's sites: Ba +2.85, Zn +2.26, P +3.38 to +3.43, O −1.80 to −1.64.", "Static permittivity, with the ions free and the cell held: principal values of 7.55, 9.54 and 11.2, with a mean of 9.44. Of the 6.39 that the ions add to the mean, 1.08 comes from the vibration at 138 cm⁻¹ (kinetic energy 42% O, 34% Ba, 13% P and 11% Zn), 0.93 from that at 72 cm⁻¹ (48% Ba, 25% O and 20% Zn) and 0.83 from that at 112 cm⁻¹ (66% O, 14% P and 11% Zn). The polar vibrations' mean frequency, weighted by what each adds and taken over inverse squares, is 121 cm⁻¹.", "Optical vibrations at Γ, without the longitudinal shift, run from 56 to 1190 cm⁻¹, and number 63. The lowest one's kinetic energy is 42% Ba, 26% Zn and 23% O, and the highest one's 57% O and 43% P. With the field that a long polar wave brings, the highest frequency in any direction is 1228 cm⁻¹."]}, "run_times": {"this_calculation": ["Our DFT code, PBEsol DFPT Γ-point phonons, permittivity and Born charges with their ground state (22 atoms, 36 k-points, further k-points of its own for the field's response): 48 s on 16 vCPUs (Intel Xeon)."]}}